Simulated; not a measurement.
{"formula": "NiScGaO4", "space_group": "Imma", "property": "refractive index and optical absorption", "method": {"name": "r²SCAN+U by independent particles, moved to HSE06's gap, without excitons, local fields, phonons or spin–orbit coupling", "program": "dft", "known_error": "We have no test on magnets, and in our tests on 54 other crystals with direct gaps over 1.2 eV, it missed the refractive index measured below the gap by 3% on average."}, "notes": ["In a magnet one shift for all transitions is crude, and those within an ion's own shell, which colour many such crystals, are missing.", "The onsets share the error of HSE06's gap. In our tests on 44 magnetic insulators of 3d metals, HSE06 missed the measured gap, mostly an edge of absorption, by 0.7 eV on average, and was usually too wide.", "The remaining notes are on the crystal's structure and ground state.", "In our tests on oxides of divalent Mn or Ni, the gap in r²SCAN with a U was mostly too narrow, by up to 1.8 eV.", "r²SCAN+U can choose the wrong magnetic order, or give one to a crystal that really has none."], "values": {"refractive_index_at_long_wavelengths": 1.97, "electronic_permittivity": 3.88, "refractive_index_at_589_nm": 2.01, "refractive_index_at_589_nm_by_polarisation": {"along a": 1.99, "along b": 2.02, "along c": 2.01}, "birefringence_at_long_wavelengths": 0.033, "birefringence_at_589_nm": 0.035, "abbe_number": 36, "onset_of_direct_absorption_at_1_per_μm_eV": 4.96, "onset_above_band_gap_eV": 0.9, "onset_of_direct_absorption_at_10_per_μm_eV": 5.27, "direct_absorption_at_589_nm_per_μm": 0, "efficiency_of_an_ideal_solar_cell_0.5_μm_thick_by_direct_absorption_percent": 0.0}, "structure": {"cell": {"a": 5.93, "b": 6.087, "c": 8.394}, "sites": [["Ni", "4c", 0.25, 0.25, 0.25], ["Sc", "4a", 0, 0, 0], ["Ga", "4e", 0, 0.25, 0.6269], ["O", "8h", 0, 0.0063, 0.2493], ["O", "8i", 0.2421, 0.25, 0.0017]], "relaxed_in": "r²SCAN+U (U = 2.4 eV on Ni)", "starting_structure": "a calculated one from the Alexandria database"}, "ground_state": {"method": "r²SCAN+U", "program": "dft", "energy_above_hull_meV_per_atom": 29, "magnetic_order": "antiferromagnetic"}, "notes_on_the_results": {"notes": ["Every transition is moved up by 1.10 eV, which makes the least direct gap 4.06 eV, as in HSE06. That is also its band gap.", "The transition across r²SCAN+U's least direct gap is forbidden or nearly so: its Kane energy 2|p|²/m is under 0.01 eV. The first transition at that point whose mean Kane energy is 1 eV or more lies 1.02 eV higher.", "Direct absorption that is under 1 per μm, but can still matter in a thick piece, begins at the least direct gap of 4.06 eV.", "Some polarisation reaches 1 per μm at 4.81 eV, and at 5.09 eV all of them do, a spread of 0.29 eV. By axis, it is first reached at 4.81 eV along a, 5.01 eV along b and 5.09 eV along c.", "Up to 11 eV, the mean ε₂, smoothed, has peaks of 4.6 at 7.9 eV and 4.6 at 10.2 eV."]}, "run_times": {"this_property": ["HSE06 single point with band energies (28 atoms, 24 k-points, bands at 3 k-points, spin-polarised): 84 s on 16 vCPUs (AMD EPYC).", "r²SCAN+U single point with independent-particle optics, 2 runs (28 atoms, 144 k-points, spin-polarised): 71 s (1 k-point for the optics, 81 empty bands) and 24 min (112 empty bands) on 16 vCPUs (AMD EPYC).", "Together these used 7.2 vCPU-hours."]}}